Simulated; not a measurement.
{"formula": "Mg3RhPt2", "space_group": "P-3m1", "property": "relaxed structure and formation energy", "method": {"name": "r²SCAN", "program": "our DFT code", "known_error": "On alloys and other crystals with few anions or none in our tests, it missed measured formation enthalpies by 0.05 eV per atom and volumes by 1.5% on average. Its competing phases and elements may have used any of our builds. Put on one zero, their energies agreed within 0.13 meV per atom in nine of ten, but about one magnetic run in fifty ended in another state."}, "notes": ["A learned potential took the relaxation's first steps, and DFT finished it. No distortion of lower symmetry was looked for, except any that an order of spins or orbitals brings, so the crystal may be unstable against one.", "The values with spin–orbit coupling rest on a further run, with no atom moved. All the others leave it out. In our tests on six compounds, our DFT code and VASP differed by 0.01 eV per atom on average in the coupling's effect on the formation energy.", "The hull is built from a list of measured and predicted phases of these elements, in the same method. Most of those were relaxed by a learned potential and then loosely by DFT, which in a few left the potential's cell as it was.", "In our tests the cohesive energies of 22 transition metals missed by 0.4 eV per atom on average, and a compound carries its elements' errors in proportion.", "The states at the Fermi level are averaged over about 0.1 eV.", "A label such as Mg1 counts that element's sites, in the structure's order.", "The formation energy is relative to hcp Mg, fcc Rh and fcc Pt.", "Our list of phases has no other structure of this formula, so none was compared."], "structure": {"cell": {"a": 4.403, "c": 10.78}, "sites": [["Mg", "2c", 0, 0, 0.2477], ["Mg", "2d", "1/3", "2/3", 0.0827], ["Mg", "2d", "1/3", "2/3", 0.5851], ["Rh", "2d", "1/3", "2/3", 0.833], ["Pt", "1a", 0, 0, 0], ["Pt", "1b", 0, 0, 0.5], ["Pt", "2d", "1/3", "2/3", 0.3328]], "relaxed_in": "r²SCAN", "before_relaxation": {"source": "a guess, made by putting other elements into another crystal's structure, and relaxing or resizing it with learned potentials", "space_group": "P-3m1", "cell": {"a": 4.405, "c": 10.789}, "sites": [["Mg", "2c", 0, 0, 0.2477], ["Mg", "2d", "1/3", "2/3", 0.0821], ["Mg", "2d", "1/3", "2/3", 0.5848], ["Rh", "2d", "1/3", "2/3", 0.8323], ["Pt", "1a", 0, 0, 0], ["Pt", "1b", 0, 0, 0.5], ["Pt", "2d", "1/3", "2/3", 0.3321]]}}, "values": {"formation_energy_eV_per_atom": -0.799, "energy_above_hull_meV_per_atom": 0, "cohesive_energy_eV_per_atom": 4.45, "band_gap_eV": 0.0, "states_at_fermi_level_per_eV_per_atom": 0.17, "unenhanced_sommerfeld_coefficient_mJ_per_K2_per_mol_of_atoms": 0.4, "density_g_per_cm3": 10.38, "volume_Å3_per_atom": 15.08, "magnetic_order": "none", "formation_energy_with_spin_orbit_eV_per_atom": -0.772, "band_gap_with_spin_orbit_eV": 0.0, "states_at_fermi_level_with_spin_orbit_per_eV_per_atom": 0.19, "dimensions_of_bonding": 3, "is_polar": false, "nearest_neighbours_Å": {"Mg–Pt": 2.67, "Mg–Rh": 2.67}, "neighbours": {"Mg1": "5 Pt (1 at 2.67, 3 at 2.70 and 1 at 2.72 Å), 3 Rh at 2.69 Å and 6 Mg (3 at 3.10 and 3 at 3.12 Å)", "Mg2": "4 Rh (1 at 2.69 and 3 at 2.70 Å), 4 Pt (3 at 2.69 and 1 at 2.70 Å) and 6 Mg (3 at 3.10 and 3 at 3.11 Å)", "Mg3": "1 Rh at 2.67 Å, 7 Pt (3 at 2.69, 3 at 2.70 and 1 at 2.72 Å) and 6 Mg (3 at 3.12 and 3 at 3.14 Å)", "Rh": "8 Mg (1 at 2.67, 4 at 2.69 and 3 at 2.70 Å) and 6 Pt (3 at 3.11 and 3 at 3.12 Å)", "Pt1": "8 Mg (2 at 2.67 and 6 at 2.69 Å) and 6 Rh at 3.12 Å", "Pt2": "8 Mg (6 at 2.70 and 2 at 2.72 Å) and 6 Pt at 3.12 Å", "Pt3": "8 Mg (3 at 2.69, 4 at 2.70 and 1 at 2.72 Å), 3 Rh at 3.11 Å and 3 Pt at 3.12 Å"}, "lowest_mixture_of_other_formulas": [{"formula": "Mg2RhPt", "space_group": "Fm-3m", "share_of_atoms": 0.667, "formation_energy_eV_per_atom": -0.736, "structure_is_from": "the Materials Project"}, {"formula": "MgPt", "space_group": "P4/mmm", "share_of_atoms": 0.333, "formation_energy_eV_per_atom": -0.912, "structure_is_by_analogy": true}], "energy_above_that_mixture_meV_per_atom": -5}, "notes_on_the_results": {"notes": ["The relaxed crystal is itself among the listed phases, one built by analogy with a form of Li₂Mg₃Rh.", "No lower state came from starting with parallel or opposed spins."]}, "run_times": {"relaxation_and_ground_state": ["The learned potential PET-MAD, first guess at the structure, which DFT may not use (12 atoms): 11 s on 4 vCPUs (AMD EPYC).", "Our DFT code, r²SCAN single point, 8 runs (12 atoms): from 10 s (243 k-points, light settings) to 22 s (243 k-points, spin-polarised, light settings) on 4 vCPUs (AMD EPYC), summing to 2.1 min.", "Our DFT code, r²SCAN single point, 4 runs (24 atoms, 128 k-points, spin-polarised, light settings): 14 to 27 s each on 16 vCPUs (AMD EPYC), summing to 85 s.", "Our DFT code, r²SCAN relaxation (12 atoms, 243 k-points, 4 steps): 9 s on 16 vCPUs (AMD EPYC).", "Our DFT code, r²SCAN single point with band energies (12 atoms, 243 k-points, bands at 139 k-points): 10 s on 16 vCPUs (AMD EPYC).", "Our DFT code, r²SCAN single point with density of states (12 atoms, 144 k-points, 1,152-point k-mesh for the density of states): 11 s on 16 vCPUs (AMD EPYC).", "Our DFT code, r²SCAN+SOC single point with density of states (12 atoms, 144 k-points, 1,152-point k-mesh for the density of states): 26 s on 16 vCPUs (AMD EPYC).", "Together these used 47 vCPU-minutes."]}}